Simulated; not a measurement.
{"formula": "NaBi", "space_group": "P4/mmm", "property": "phonon spectrum", "method": {"name": "harmonic phonons by finite displacements in r²SCAN+rVV10", "program": "Our DFT code for the forces and phonopy 4.13 for the interpolation, with our own scripts for the force constants and sums", "known_error": "In our tests of r²SCAN, 11 of 136 crystals with a measured structure had an imaginary mode, and in 7 crystals whose lowest mode was at 20i to 73i cm⁻¹, VASP's lay within 9 cm⁻¹ of it."}, "notes": ["The force constants are from frozen waves at 10 distinct wavevectors, on a superlattice that is at least 13 Å across. The softest waves were calculated again with more k-points.", "The electrons are smeared by 0.15 eV, which weakens any anomaly that comes from the Fermi surface.", "The zone's boundary is listed only where a wave doubles the cell.", "In a metal an imaginary mode can depend on the functional: in our test on a compound without moments, one of about 70i cm⁻¹ in r²SCAN was a real 75 in PBEsol.", "The k-points can move a metal's low modes far: in our tests a denser mesh raised one by half in one metal, and made a large imaginary one real in another.", "The dispersion's lines are in the reciprocal axes of the conventional cell, and run from Γ up to the wave that doubles the primitive cell. A point with * is interpolated, which is least sure for the lowest branches, and can make a real mode imaginary.", "A negative frequency is an imaginary one.", "Wavevectors q are in the reciprocal axes of the conventional cell.", "The vibrations are calculated without spin–orbit coupling, which can shift them with such heavy atoms."], "caution": "Some of these results are doubtful; see the notes after them.", "structure": {"cell": {"a": 3.388, "c": 4.833}, "sites": [["Na", "1a", 0, 0, 0], ["Bi", "1d", 0.5, 0.5, 0.5]], "relaxed_in": "r²SCAN+rVV10", "starting_structure": "a calculated one from the Materials Project"}, "values": {"has_imaginary_modes": true, "most_imaginary_frequency_cm-1": -22, "most_imaginary_at": "q = (1/2, 1/4, 1/4)", "highest_frequency_cm-1": 174, "optical_frequencies_at_gamma_cm-1": [107, 107, 167], "frequencies_at_zone_boundary_cm-1": {"R": [28, 46, 57, 91, 156, 173], "Z": [33, 33, 61, 99, 99, 154], "M": [39, 39, 67, 145, 166, 166], "X": [43, 43, 57, 90, 147, 174], "A": [46, 46, 65, 142, 164, 164]}, "dispersion_cm-1": {"(ζ, 0, 0)": {"ζ = 0": [0, 0, 0, 107, 107, 167], "ζ = 1/8*": [17, 20, 41, 105, 118, 164], "ζ = 1/4*": [30, 38, 61, 100, 143, 158], "ζ = 3/8*": [39, 51, 54, 93, 150, 165], "ζ = 1/2": [43, 43, 57, 90, 147, 174]}, "(ζ, ζ, 0)": {"ζ = 0": [0, 0, 0, 107, 107, 167], "ζ = 1/8*": [28, 37, 53, 115, 118, 162], "ζ = 1/4": [51, 59, 73, 139, 140, 153], "ζ = 3/8*": [46, 52, 64, 146, 159, 160], "ζ = 1/2": [39, 39, 67, 145, 166, 166]}, "(0, 0, ζ)": {"ζ = 0": [0, 0, 0, 107, 107, 167], "ζ = 1/8*": [12, 12, 22, 106, 106, 165], "ζ = 1/4*": [23, 23, 42, 103, 103, 161], "ζ = 3/8*": [30, 30, 56, 100, 100, 156], "ζ = 1/2": [33, 33, 61, 99, 99, 154]}}, "density_of_states": {"bin_width_cm-1": 10, "percent_of_modes": [0, 1, 3, 5, 10, 16, 13, 1, 0, 3, 4, 3, 3, 3, 8, 15, 8, 2], "percent_imaginary": 1.0}, "mean_frequency_cm-1": null, "zero_point_energy_meV_per_atom": null, "vibrational_entropy_J_per_K_mol_atoms": null, "isochoric_heat_capacity_J_per_K_mol_atoms": null}, "ground_state": {"method": "r²SCAN+rVV10", "program": "our DFT code", "energy_above_hull_meV_per_atom": 0, "magnetic_order": "none"}, "notes_on_the_results": {"notes": ["There are imaginary modes at 1 of the 10 wavevectors that were calculated. The lowest calculated mode is 22i cm⁻¹ at q = (1/2, 1/4, 1/4). It has 98% of its kinetic energy on Bi, and moves the atoms mostly perpendicular to c. Bi moves furthest. So the crystal, as calculated, would probably distort at 0 K, unless zero-point motion prevents it. Heat can make such a structure stable, which harmonic phonons can't show.", "The sums over the modes don't count as values, since they need every mode to be real. With every imaginary mode, which is 1.0% of all, taken as a real one of the same size, the sums over the zone give a mean frequency of 96 cm⁻¹, a zero-point energy of 17.9 meV per atom, and at 298 K an entropy of 48.5 and a heat capacity of 24.4 J/(K·mol of atoms). The lowest gap in the spectrum runs from 73 to 90 cm⁻¹.", "The remaining notes are on the crystal's structure and ground state.", "Learned potentials relaxed some other structures of this formula and put them higher, and DFT didn't calculate them, so one may still be lower."]}, "run_times": {"this_property": ["Our DFT code, r²SCAN+rVV10 single point, 2 runs (2 atoms): 10 s (4,000 k-points) and 19 s (9,600 k-points) on 4 vCPUs (Intel Xeon).", "Our DFT code, r²SCAN+rVV10 single point, 18 runs: from 15 s (4 atoms, 2,000 k-points) to 2.2 min (8 atoms, 2,400 k-points) on 16 vCPUs, summing to 12 min.", "phonopy, phonon spectrum and thermal properties from given force constants (2 atoms): 2 s on 4 vCPUs (AMD EPYC).", "phonopy, phonon density of states from given force constants (2 atoms): 2 s on 4 vCPUs (AMD EPYC).", "phonopy, phonon dispersion from given force constants (2 atoms): 2 s on 4 vCPUs (AMD EPYC).", "Together these used 3.3 vCPU-hours."]}}